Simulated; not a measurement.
{"formula": "Ta4Nb2Au3C3", "space_group": "C2/c", "property": "relaxed structure and formation energy", "method": {"name": "r²SCAN", "program": "our DFT code", "known_error": "On alloys and other crystals with few anions or none in our tests, it missed measured formation enthalpies by 0.05 eV per atom and volumes by 1.5% on average. Its competing phases and elements may have used any of our builds. Put on one zero, their energies agreed within 0.13 meV per atom in nine of ten, but about one magnetic run in fifty ended in another state."}, "notes": ["A learned potential took the relaxation's first steps, and DFT finished it. No distortion of lower symmetry was looked for, except any that an order of spins or orbitals brings, so the crystal may be unstable against one.", "The values with spin–orbit coupling rest on a further run, with no atom moved. All the others leave it out. In our tests on six compounds, our DFT code and VASP differed by 0.01 eV per atom on average in the coupling's effect on the formation energy.", "The hull is built from a list of measured and predicted phases of these elements, in the same method. Most of those were relaxed by a learned potential and then loosely by DFT, which in a few left the potential's cell as it was.", "In our tests the cohesive energies of 22 transition metals missed by 0.4 eV per atom on average, and a compound carries its elements' errors in proportion.", "The states at the Fermi level are averaged over about 0.1 eV.", "A label such as Ta1 counts that element's sites, in the structure's order.", "The formation energy is relative to bcc Ta, bcc Nb, fcc Au and graphite.", "Our list of phases has no other structure of this formula, so none was compared."], "values": {"formation_energy_eV_per_atom": -0.486, "energy_above_hull_meV_per_atom": 25, "cohesive_energy_eV_per_atom": 6.97, "band_gap_eV": 0.0, "states_at_fermi_level_per_eV_per_atom": 0.49, "unenhanced_sommerfeld_coefficient_mJ_per_K2_per_mol_of_atoms": 1.16, "density_g_per_cm3": 14.35, "volume_Å3_per_atom": 14.81, "magnetic_order": "none", "formation_energy_with_spin_orbit_eV_per_atom": -0.5, "band_gap_with_spin_orbit_eV": 0.0, "states_at_fermi_level_with_spin_orbit_per_eV_per_atom": 0.51, "dimensions_of_bonding": 3, "is_polar": false, "nearest_neighbours_Å": {"Ta–C": 2.16, "Nb–C": 2.19, "Ta–Au": 2.89}, "neighbours": {"Ta1 and Ta2": "3 C at 2.16 to 2.17 Å, 3 Au at 2.89 Å, 5 Ta at 3.00 to 3.16 Å and 4 Nb at 3.00 to 3.16 Å", "Nb": "3 C at 2.19 Å, 3 Au at 2.92 Å, 8 Ta (2 at 3.00, 2 at 3.13 and 4 at 3.16 Å) and 1 Nb at 3.00 Å", "Au1 and Au2": "4 Ta at 2.89 Å, 2 Nb at 2.92 Å and 6 Au at 3.11 to 3.22 Å [anticuboctahedron]", "C1 and C2": "4 Ta at 2.16 to 2.17 Å and 2 Nb at 2.19 Å [CTa₄Nb₂ octahedron, angles 87 to 94°]"}, "lowest_mixture_of_other_formulas": [{"formula": "Ta2C", "space_group": "P-3m1", "share_of_atoms": 0.5, "formation_energy_eV_per_atom": -0.698, "structure_is_from": "the Materials Project"}, {"formula": "NbAu2", "space_group": "P6/mmm", "share_of_atoms": 0.2, "formation_energy_eV_per_atom": -0.168, "structure_is_from": "the Materials Project"}, {"formula": "Nb6C5", "space_group": "C2/m", "share_of_atoms": 0.183, "formation_energy_eV_per_atom": -0.699, "structure_is_from": "the Materials Project"}, {"formula": "Au", "share_of_atoms": 0.117}], "energy_above_that_mixture_meV_per_atom": 25}, "structure": {"cell": {"a": 9.442, "b": 5.454, "c": 14.16, "beta": 102.84}, "sites": [["Ta", "8f", 0.1119, 0.085, 0.086], ["Ta", "8f", 0.2221, 0.0824, 0.414], ["Nb", "8f", 0.0534, 0.4175, 0.913], ["Au", "4e", 0, 0.9242, 0.25], ["Au", "8f", 0.1705, 0.413, 0.2503], ["C", "4c", 0.25, 0.25, 0], ["C", "8f", 0.0844, 0.247, 0.5]], "relaxed_in": "r²SCAN", "before_relaxation": {"source": "a calculated one from the Open Quantum Materials Database", "space_group": "C2/c", "cell": {"a": 9.478, "b": 5.471, "c": 14.311, "beta": 102.75}, "sites": [["Ta", "8f", 0.1119, 0.0852, 0.0857], ["Ta", "8f", 0.2222, 0.0825, 0.4144], ["Nb", "8f", 0.0537, 0.4173, 0.9137], ["Au", "4e", 0, 0.9221, 0.25], ["Au", "8f", 0.1694, 0.4145, 0.2504], ["C", "4c", 0.25, 0.25, 0], ["C", "8f", 0.0847, 0.2462, 0.5]]}}, "notes_on_the_results": {"notes": ["Through its 3 C, each Ta shares edges with 2 Ta and 1 Nb, and corners with 5 Ta (Ta–C–Ta 93 to 180°) and 4 Nb. Through its 3 C, Nb shares edges with 2 Ta and 1 Nb, and corners with 8 Ta and 1 Nb (Nb–C–Nb 180°). That count leaves out Au.", "No lower state came from starting with parallel or opposed spins."]}, "run_times": {"relaxation_and_ground_state": ["The learned potential PET-MAD, first guess at the structure, which DFT may not use (24 atoms): 13 s on 4 vCPUs (AMD EPYC).", "Our DFT code, r²SCAN single point, 12 runs: from 15 s (24 atoms, 96 k-points, light settings) to 79 s (48 atoms, 48 k-points, spin-polarised, light settings) on 16 vCPUs, summing to 6.7 min.", "Our DFT code, r²SCAN relaxation, 2 runs (24 atoms): 20 s (120 k-points, 5 steps) and 43 s (243 k-points, 3 steps) on 16 vCPUs.", "Our DFT code, r²SCAN single point with band energies (24 atoms, 147 k-points, bands at 164 k-points): 51 s on 16 vCPUs (AMD EPYC).", "Our DFT code, r²SCAN single point with density of states (24 atoms, 54 k-points, 432-point k-mesh for the density of states): 23 s on 16 vCPUs (Intel Xeon).", "Our DFT code, r²SCAN+SOC single point with density of states (24 atoms, 54 k-points, 432-point k-mesh for the density of states): 2.5 min on 16 vCPUs (Intel Xeon).", "Together these used 3.1 vCPU-hours."]}}